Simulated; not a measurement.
{"step": "MoO2Cl2* → MoO2Cl* + Cl*", "face": "Mo(321)", "about": "Part of a network of reactions for the thermal atomic layer deposition of Mo on itself. The slab was cut from the crystal at rev-vdW-DF2's lattice (a = 3.149 Å), and is 8.2 Å thick, with its lowest 45% of atoms held. It has narrow (110) terraces, between close-packed steps. In rev-vdW-DF2's tests of this slab with Cl, CO and an adatom, a finer k-mesh than the energies' moved an energy of adsorption by up to 0.02 eV (0.9%), a wider cell (where the site was the same) by 0.010 eV (0.5%), and more held layers by 0.007 eV (0.4%), where the percentages are of those energies' mean size.", "method": "Plane-wave PAW DFT in our DFT code. rev-vdW-DF2 made the structures and vibrations, from starts that learned potentials proposed, and r²SCAN+rVV10, optB88-vdW and RPBE are single points on those structures. optB88-vdW is close kin to rev-vdW-DF2, so their agreement shows little, and RPBE has no dispersion, so it binds large fragments too weakly. A star marks what is adsorbed. Each fragment is alone in its cell on a clean face, where a film that grows is crowded and rough. Energies are electronic, with no zero-point energy unless they say so. The slab is Mo66, with its lowest 30 atoms held, in a cell of 1.11 nm² by 22.5 Å, with a dipole correction. Its k-mesh is 2×2 shifted for structures and 3×3 for energies, which are extrapolated from a Gaussian smearing of 0.2 eV. Each energy had a search for lower electronic states. rev-vdW-DF2's also tested for a magnet, and the other methods have spin only where it found one. Wavenumbers are with the slab held still, so by the reduced mass the stretch of a bond to one of its atoms is too low, by up to about half where that atom is much the lighter. Reactants and products are each at their lowest found, and apart, from runs that aren't among those timed here. For a metal complex that any cycle doses, a whole silane, H2, O2, O3 and N2O, that is only among the forms in which it lands from the gas. Free molecules and solids were relaxed in rev-vdW-DF2 too, in cells and meshes of their own, and each method has one cutoff for them and the slab. Atoms count as bonded within 1.22 times the sum of their covalent radii plus 0.1 Å, and hollows of different stacking aren't told apart.", "search": "The learned potential PET-MAD began 18 scans and 40 guesses with the bonds half made, and refined the lowest, which it also tried at 24 other places. Another learned potential climbed from 32 copies of the lowest tops. DFT tried 2 of the lowest paths, and a lower one may exist. Moves between sites and conformers are taken to be faster than the step. One calculator jumped between all these structures, which is the likely cause of any warning on its trajectory's energy.", "known_errors": ["Against 15 barriers of small molecules on Ru, Rh, Ir and NiAl, derived from measurements (three are those of functionals that match molecular beams, one of them RPBE), the mean absolute error was 0.41 eV (46% of the mean size) in rev-vdW-DF2, 0.50 (55%) in r²SCAN+rVV10, 0.35 (39%) in optB88-vdW and 0.16 (18%) in RPBE. On average rev-vdW-DF2 put the 7 from the gas 0.56 eV (77%) too low, the 5 splittings on the surface 0.29 eV (31%) too low and the 3 recombinations 0.28 eV (22%) too high. In rev-vdW-DF2, 29 differences between them of over 0.2 eV (0.87 on average) were 58% off, and 86% had the right sign. So rev-vdW-DF2 missed our pass mark (0.2 eV and 25%, with differences under 50% off and 85% right in sign). RPBE met it. Trends between faces are barely tested. No measured case had a halogen, a precursor or a large ligand, or was on Mo or a silicide.", "In all 26 whole reactions that were checked against tabulated enthalpies (of metal halides, carbonyls and RuO₄), all four methods put the way from the gaseous precursor to the film too far uphill, by a mean 1.6 to 1.9 eV a molecule (47% to 57% of the mean size). Their spread doesn't show this error, and how it's shared among the steps is unknown.", "A random 162 steps were searched again on PET-MAD alone, about three times as hard and from another seed. In rev-vdW-DF2 its top was over 0.1 eV lower (about 14% of a typical barrier) in 24, and that much higher in 11. Only 10 of the lower ones were converged saddles that lead to the products, and those were at most 0.5 eV lower.", "As a test of the program alone, VASP made r²SCAN+rVV10 single points on the same structures for 1099 steps of smaller fragments without spin. Its barriers differed from our DFT code's by a mean 0.004 eV (0.6% of their mean size), and by at most 0.03."], "outcome": "On the lowest proposed path DFT found no saddle, and its start relaxed straight to the products. The top is no stationary point: DFT relaxed it with its reacting coordinates held where PET-MAD's path was highest, and with springs on any other bond within the adsorbate that was about to part.", "reaction_energy_eV": {"rev-vdW-DF2": -0.67, "r²SCAN+rVV10": -0.67, "optB88-vdW": -0.68, "RPBE": -0.74, "range": "0.07 eV, 10% of their mean size (0.01 eV without RPBE)", "signs": "agree"}, "in_rev-vdW-DF2": {"apart": {"MoO2Cl2*": "Mo to 6 Mo; Cl to 1 Mo; Cl to 2 Mo; O to 2 Mo (×2)", "MoO2Cl*": "Mo to 6 Mo; Cl to 1 Mo; O to 3 Mo; O to 2 Mo", "Cl*": "Cl to 2 Mo"}, "along_the_path": {"top": {"eV_against_the_top_on_the_structures_mesh": 0.0, "parting_Mo1–Cl2_Å": 2.85, "bonded": "Mo to 6 Mo; Cl to 2 Mo (×2); O to 2 Mo; O to 3 Mo"}, "after": {"eV_against_the_top_on_the_structures_mesh": -0.12, "parting_Mo1–Cl2_Å": 3.37, "bonded": "Mo to 6 Mo; Cl to 2 Mo; Cl to 1 Mo; O to 2 Mo; O to 3 Mo"}}, "at_the_top": {"bonds_to_the_slab_Å": {"Mo1–Mo(s)": [2.44, 2.53, 2.69, 2.98, 3.35, 3.46], "Cl2–Mo(s)": [2.48, 2.55], "Cl3–Mo(s)": [2.56, 2.59], "O4–Mo(s)": [1.98, 2.17], "O5–Mo(s)": [2.08, 2.11, 2.27]}, "own_bonds_Å": {"Mo1–Cl2": 2.85, "Mo1–O4": 2.03, "Mo1–O5": 2.06}, "bader_charge_e": -2.54, "bader_charges_e": {"Mo1": 0.86, "Cl2": -0.57, "Cl3": -0.62, "O4": -1.08, "O5": -1.13}, "work_function_eV": {"clean": 4.45, "with_it": 4.67}, "d_band_centre_of_the_bonded_atoms_when_clean_eV": -0.19, "largest_move_of_a_slab_atom_Å": 0.23, "wavenumbers_cm-1": "39i 59 97 116 143 150 189 215 238 246 261 413 449 483 501", "structure_Å": "Mo1 0.00 0.00 0.75; Cl2 -2.50 0.00 2.13; Cl3 2.88 0.79 1.74; O4 -0.21 -1.91 1.42; O5 -0.52 1.96 0.38; Mo(s) 0.22 -0.69 -1.58; Mo(s) -1.79 1.16 -1.32; Mo(s) 1.24 1.83 -0.77; Mo(s) 3.16 -0.12 -0.64; Mo(s) 0.27 -3.26 0.07; Mo(s) -1.94 -1.51 0.16; Mo(s) -3.87 0.43 0.11; Mo(s) 4.11 2.29 0.02; Mo(s) -0.78 3.74 -0.65"}}, "doubts": ["Some of these results are doubtful; see the notes after them."], "notes_on_the_results": {"doubts": ["On PET-MAD the molecule broke as it landed in 71 of 112 tries, so it probably also has a faster way to split than this one."]}, "run_times": ["a search for a fragment's poses with the learned potential PET-MAD (71 atoms): 1,228 s on 16 vCPUs (AMD EPYC).", "a search for a step's saddles with the learned potential PET-MAD (71 atoms): 503 s on 16 vCPUs (AMD EPYC).", "rev-vdW-DF2 search for a saddle and its ends in our DFT code, with the learned potential PET-MAD choosing the steps (71 atoms): 1,064 s on 16 vCPUs (AMD EPYC).", "rev-vdW-DF2 relaxation of a slab in our DFT code (66 atoms): 29 s on 16 vCPUs (AMD EPYC).", "rev-vdW-DF2 single point on a slab in our DFT code, with a search for lower electronic states, 3 runs (66 to 71 atoms): 15 to 402 s each on 16 vCPUs (AMD EPYC).", "r²SCAN+rVV10 single point on a slab in our DFT code, with a search for lower electronic states, 2 runs (66 to 71 atoms): 109 to 195 s each on 16 vCPUs (AMD EPYC).", "optB88-vdW single point on a slab in our DFT code, with a search for lower electronic states, 2 runs (66 to 71 atoms): 31 to 66 s each on 16 vCPUs (AMD EPYC).", "RPBE single point on a slab in our DFT code, with a search for lower electronic states, 2 runs (66 to 71 atoms): 29 to 71 s each on 16 vCPUs (AMD EPYC).", "searches for saddles and their ends with a learned potential, and not DFT (71 atoms): 15 s on one shared H100.", "rev-vdW-DF2 force constants of an adsorbate by finite differences in our DFT code (71 atoms): 631 s on 16 vCPUs (AMD EPYC)."]}